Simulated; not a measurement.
{"formula": "SrCa3GeSi3", "space_group": "Pmm2", "property": "relaxed structure and formation energy", "method": {"name": "r²SCAN", "program": "dft", "known_error": "On alloys and other crystals with few anions or none in our tests, it missed measured formation enthalpies by 0.05 eV per atom and volumes by 1.5% on average. Its competing phases and elements may have used any of our builds. Put on one zero, their energies agreed within 0.13 meV per atom in nine of ten, but about one magnetic run in fifty ended in another state."}, "notes": ["A learned potential took the relaxation's first steps, and DFT finished it. No distortion of lower symmetry was looked for, except any that an order of spins or orbitals brings, so the crystal may be unstable against one.", "The hull is built from a list of measured and predicted phases of these elements, in the same method. Most of those were relaxed by a learned potential and then loosely by DFT, which in a few left the potential's cell as it was.", "The states at the Fermi level are averaged over about 0.1 eV.", "A label such as Ca1 counts that element's sites, in the structure's order.", "The formation energy is relative to fcc Sr (ferromagnetic in r²SCAN, unlike the real metal; the moments lower that metal by about 8 meV per Sr atom), fcc Ca, diamond Ge and diamond Si.", "Our list of phases has no other structure of this formula, so none was compared."], "structure": {"cell": {"a": 3.964, "b": 4.612, "c": 10.931}, "sites": [["Sr", "1a", 0, 0, 0], ["Ca", "1b", 0, 0.5, 0.4981], ["Ca", "1c", 0.5, 0, 0.7168], ["Ca", "1d", 0.5, 0.5, 0.2303], ["Ge", "1d", 0.5, 0.5, 0.9206], ["Si", "1a", 0, 0, 0.2964], ["Si", "1b", 0, 0.5, 0.7803], ["Si", "1c", 0.5, 0, 0.4304]], "relaxed_in": "r²SCAN", "before_relaxation": {"source": "a calculated one, made by putting other elements into a structure from the Materials Project or the Crystallography Open Database and relaxing it with the learned potential PET-OMat", "space_group": "Pmm2", "cell": {"a": 3.962, "b": 4.637, "c": 10.955}, "sites": [["Sr", "1a", 0, 0, 0], ["Ca", "1b", 0, 0.5, 0.4977], ["Ca", "1c", 0.5, 0, 0.7165], ["Ca", "1d", 0.5, 0.5, 0.2307], ["Ge", "1d", 0.5, 0.5, 0.9212], ["Si", "1a", 0, 0, 0.2969], ["Si", "1b", 0, 0.5, 0.7797], ["Si", "1c", 0.5, 0, 0.4311]]}}, "values": {"formation_energy_eV_per_atom": -0.618, "energy_above_hull_meV_per_atom": 19, "cohesive_energy_eV_per_atom": 3.86, "band_gap_eV": 0.0, "states_at_fermi_level_per_eV_per_atom": 0.35, "unenhanced_sommerfeld_coefficient_mJ_per_K2_per_mol_of_atoms": 0.83, "density_g_per_cm3": 3.03, "volume_Å3_per_atom": 24.98, "magnetic_order": "none", "dimensions_of_bonding": 3, "is_polar": true, "nearest_neighbours_Å": {"Si–Si": 2.46, "Ge–Si": 2.51, "Ca–Si": 3.08, "Sr–Ge": 3.16}, "neighbours": {"Sr": "4 Ge at 3.16 Å, 3 Si (1 at 3.24 and 2 at 3.33 Å), 6 Ca (2 at 3.68 and 4 at 3.95 Å) and 2 Sr at 3.96 Å", "Ca1": "7 Si (1 at 3.08, 4 at 3.13 and 2 at 3.19 Å) and 8 Ca (2 at 3.54, 4 at 3.87 and 2 at 3.96 Å)", "Ca2": "5 Si (4 at 3.12 and 1 at 3.13 Å), 2 Ge at 3.21 Å, 2 Sr at 3.68 Å and 6 Ca (4 at 3.87 and 2 at 3.96 Å)", "Ca3": "6 Si (4 at 3.13 and 2 at 3.18 Å), 1 Ge at 3.39 Å, 4 Ca (2 at 3.54 and 2 at 3.96 Å) and 4 Sr at 3.95 Å", "Ge": "2 Si at 2.51 Å (105° apart), 4 Sr at 3.16 Å and 3 Ca (2 at 3.21 and 1 at 3.39 Å)", "Si1": "2 Si at 2.46 Å (107° apart), 6 Ca (4 at 3.13 and 2 at 3.19 Å) and 1 Sr at 3.24 Å", "Si2": "2 Ge at 2.51 Å (105° apart), 5 Ca (1 at 3.08 and 4 at 3.12 Å) and 2 Sr at 3.33 Å", "Si3": "2 Si at 2.46 Å (107° apart) and 7 Ca (5 at 3.13 and 2 at 3.18 Å)"}, "shortest_distances_of_other_pairs_Å": {"Ge–Ge": 3.96}, "lowest_mixture_of_other_formulas": [{"formula": "CaSi", "space_group": "Cmcm", "share_of_atoms": 0.75, "formation_energy_eV_per_atom": -0.609, "structure_is_from": "the Materials Project"}, {"formula": "SrGe", "space_group": "Cmcm", "share_of_atoms": 0.25, "formation_energy_eV_per_atom": -0.721, "structure_is_from": "the Materials Project"}], "energy_above_that_mixture_meV_per_atom": 19}, "notes_on_the_results": {"notes": ["No moments survive from a start with parallel spins."]}, "run_times": {"relaxation_and_ground_state": ["The learned potential PET-MAD, first guess at the structure, which DFT may not use (8 atoms): 12 s on 4 vCPUs (AMD EPYC).", "r²SCAN single point, 4 runs (8 atoms): from 12 s (180 k-points, light settings) to 26 s (432 k-points) on 4 vCPUs (AMD EPYC), summing to 77 s.", "r²SCAN relaxation (8 atoms, 192 k-points, 6 steps): 13 s on 16 vCPUs (AMD EPYC).", "r²SCAN single point with band energies (8 atoms, 240 k-points, bands at 225 k-points): 13 s on 16 vCPUs (AMD EPYC).", "Together these used 13 vCPU-minutes."]}}